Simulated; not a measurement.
{"formula": "MgTi4Rh5", "space_group": "P4/mmm", "property": "plasma frequency and Fermi velocity", "method": {"name": "r²SCAN", "program": "The DFT code and BoltzTraP2 26.3.1", "known_error": "In our tests on 28 metals, its plasma frequencies missed the measured ones by 13% in the median and were mostly too high, most of all in the magnets Fe and FeSn, at 1.7 and 2.6 times the measured."}, "notes": ["BoltzTraP2 interpolated the bands from 840 irreducible k-points. The sums over the Fermi surface are at 300 K, without spin–orbit coupling. The plasma frequency is Drude's, unscreened. All electrons are taken to have one mean free path λ, which isn't calculated. Correlations that make electrons heavier are left out."], "structure": {"cell": {"a": 3.126, "c": 15.147}, "sites": [["Mg", "1a", 0, 0, 0], ["Ti", "2g", 0, 0, 0.1996], ["Ti", "2g", 0, 0, 0.4013], ["Rh", "1d", 0.5, 0.5, 0.5], ["Rh", "2h", 0.5, 0.5, 0.1092], ["Rh", "2h", 0.5, 0.5, 0.3026]], "relaxed_in": "r²SCAN", "starting_structure": "a calculated one from the Alexandria database"}, "values": {"plasma_frequency_eV": 4.16, "rms_fermi_velocity_1e5_m_per_s": 3.39, "resistivity_times_mean_free_path_1e-16_ohm_m2": 10.1, "lowest_plasma_frequency_eV": 1.76, "highest_plasma_frequency_eV": 4.95, "resistivity_times_mean_free_path_along_best_axis_1e-16_ohm_m2": 7.21, "resistivity_times_mean_free_path_along_worst_axis_1e-16_ohm_m2": 49.8}, "ground_state": {"method": "r²SCAN", "program": "dft", "energy_above_hull_meV_per_atom": 21, "magnetic_order": "none"}, "notes_on_the_results": {"notes": ["The plasma frequency is 4.95 eV in the ab plane and 1.76 along c, with a root mean square of 4.16. On their own k-mesh, these sums have 0.86 states per eV and atom at the Fermi level.", "The resistivity times λ is 7.21 × 10⁻¹⁶ Ω m² in the ab plane and 49.8 along c, with a harmonic mean of 10.1."]}, "run_times": {"this_property": ["r²SCAN single point with band energies (10 atoms, 324 k-points, bands at 63 k-points): 20 s on 4 vCPUs (AMD EPYC).", "r²SCAN single point with band energies, 6 runs (10 atoms, 324 k-points): from 9 s (bands at 144 k-points) to 20 s (bands at 320 k-points) on 16 vCPUs (AMD EPYC), summing to 93 s.", "BoltzTraP2, band interpolation and Boltzmann transport, 4 runs (10 atoms, 9 bands): from 5 s (63 irreducible k-points) to 8 s (840 irreducible k-points) on 4 vCPUs (Intel Xeon), summing to 24 s.", "Together these used 28 vCPU-minutes."]}}